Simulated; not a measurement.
{"property": "binding of a point defect to a dislocation", "host": "GaN", "host_structure": "wurtzite", "dislocation": "threading mixed (a+c) dislocation", "burgers_vector": "1/3⟨11-23⟩, 6.08 Å long", "line": "[0001]", "glide_plane": "{1-100}", "form": "a bonding from a further search, split or spread over 8 Å", "defect": "Al in place of Ga", "series": ["Substitutes for Ga, and its vacancy, at the threading mixed (a+c) dislocation in GaN, by defect", "Al in place of Ga at the dislocations of GaN, by dislocation"], "definition": "The defect's energy in the perfect crystal less that at its best place found at the core, each over the same cell without it, so that a positive value means attraction. The defect is defined by the atoms added and removed, and may take any shape. The main value has the Fermi level at the middle of each method's own gap, and on each side the charge that HSE06 makes stable there, among those found. The cores' own bands keep their filling.", "cell": "A periodic cell of 672 atoms, 10.4 Å long along the line, has two straight dislocations of opposite sign. Each lies 17 Å from the nearest other, and the cell was strained to cancel its mean stress, except along the line. One dislocation takes the defect.", "method": "Plane-wave PAW DFT in our DFT code, at 0 K, with no vibrations or spin–orbit coupling. Every run has a cutoff of 330 eV (the middle of its fade, and below the program's default for many elements) and Gaussian smearing of 0.01 eV. r²SCAN relaxed the structures, at its own lattice. The values in HSE06 and a dielectric-dependent r²SCAN hybrid (18.4% exact exchange, which is 1/ε∞ in r²SCAN) are single points on those. Each supercell's energy follows our DFT code's search for lower electronic states, magnetic ones included. The reference is a perfect supercell of 672 atoms with the same length along the line. Forces are under 0.02 eV/Å, at the k-point (¼, ¼, ¼). Charged cells have Kumagai and Oba's correction, with r²SCAN's static permittivity (a mean of 9.9), and the two cells are aligned by the potential at the atoms farthest from the cores. A charge counts only where our own test finds its carriers bound to the defect, and not spread through the cell or along a core. A carrier that only a hybrid's own relaxation would trap is missed.", "search": "At the core the learned potential PET-MAD made 64 relaxations, from unlike sites and from random leaps. At each charge of the main search another learned potential relaxed 44 starts. DFT relaxed 11 structures: the lowest of those and some sites picked for their strain or bonding, and at other charges its own lowest and some with a bond opened. The perfect crystal was searched likewise, with 3 in DFT.", "known_errors": "This kind of calculation missed its small check against measurements. In Si, r²SCAN binds neutral O 44% and neutral B 90% more strongly than measured, and neutral Au 53% more weakly, though measurements average over sites. A weaker check of sites, mostly against images of nitride alloys, passed with 9 of 10: in eight cases in GaN, AlN and diamond (four from one experiment) r²SCAN puts the solute on the observed side of the core, as its size alone would, and in GaN it picks the dislocation that gathers more Al, but not the one that gathers more Mg. Binding energies in other hosts, and the charge levels, are unchecked. In 15 repeats, a cell with 1.8 times the atoms changed r²SCAN's binding by 0.025 eV (3%) on average, and by up to 0.08 eV (20%) for a charged dopant in GaAs. In 5, a longer line changed it by 0.016 eV (1%) on average. In 29 random cases, two searches from different seeds, one twice as wide and neither with exchanges of atoms, gave main values within 0.05 eV in 25. For a vacancy and an interstitial in SiC they differed by 0.6 and 0.7 eV (19 and 66%). In 6 cases the energy at some charge differed by over 0.1 eV, so the other charges and the levels are less sure. On 67 bindings in 14 semiconductors, r²SCAN in VASP differed by 0.024 eV (2%) on average, and at most by 0.18 eV (43%), for Cu in InP. That leaves out five in which VASP ended in another spin state, and those in which it gave no value. In 58 tests of r²SCAN, PBEsol and RPBE on small cells, these settings gave forces within 0.5% of those at 600 eV with the default cores.", "charge": {"at_the_core": 0, "in_the_perfect_crystal": 0}, "binding_energy_eV": {"r²SCAN": 0.12, "HSE06": 0.15, "dielectric-dependent r²SCAN hybrid": 0.14}, "by_charge": {"+2": {"r²SCAN at the core": "leaves holes in a band", "r²SCAN in the perfect crystal": "leaves holes in a band"}, "0": {"r²SCAN at the core": "4 N at 1.82–1.94 Å, 0.0 μB", "r²SCAN in the perfect crystal": "4 N at 1.89–1.90 Å, 0.0 μB", "binding_eV": {"r²SCAN": 0.12, "HSE06": 0.15}}, "−2": {"r²SCAN at the core": "leaves electrons in a band", "r²SCAN in the perfect crystal": "leaves electrons in a band"}}, "charge_levels": {"about": "Transitions between the charges that count, in eV above the perfect crystal's valence edge, so with no shallow, hydrogen-like ones. HSE06 has only the charges that r²SCAN makes stable in or near its gap, at the core or in the crystal. The core's are given only within the window in which the clean core stays neutral, as judged by the clean array's bands and by opening or forming a bond to trap two carriers, with like trials of one.", "r²SCAN": {"crystal's_gap": 2.37, "in_the_perfect_crystal": "none found", "at_the_core": "none found"}, "HSE06": {"crystal's_gap": 3.21, "in_the_perfect_crystal": "none found", "at_the_core": "none found"}}, "by_place": {"about": "r²SCAN's binding at each unlike place that it relaxed, with the charge 0 there and in the perfect crystal.", "columns": ["x from the core's middle (Å)", "y", "the clean site's volume (% over the crystal's)", "nearest atoms", "binding (eV)"], "rows": [[1.8, 5.2, -7.8, "4 N at 1.82–1.94 Å", 0.12], [3.0, 2.5, -3.9, "4 N at 1.84–1.92 Å", 0.06], [-0.5, 2.0, -5.2, "5 N at 1.90–2.31 Å", 0.01], [-9.2, 9.7, 0.1, "4 N at 1.89–1.90 Å", 0.0, "between the dislocations"], [0.5, -3.9, 16.0, "4 N at 1.89–2.27 Å", -0.25]]}, "structures_in_r²SCAN": {"about": "Of the main states. Atoms are given in Å from the guest, with z along the line, and at the core y normal to {1-100}. The crystal's nearest neighbours are 1.95 Å apart. A Löwdin charge depends on its basis, and suits only a comparison of the two places.", "clean_core": {"period_ang": 5.18, "in_5.18_ang_of_line": {"rings_of_3_4_5_or_7_atoms": {"4": 2}, "atoms_without_their_four_usual_neighbours": {"Ga bonded to 3 N": 2, "N bonded to 3 Ga": 2}}, "shortest_and_longest_bonds_ang": {"Ga–N": [1.84, 2.31]}, "least_and_greatest_bond_angle_deg": [81, 143]}, "at_the_core": {"ang_from_the_core's_middle": 5.5, "side": "the extra half-plane's (compressed)", "clean_site's_Voronoi_volume_percent_over_the_crystal's": -7.8, "clean_site's_neighbours": {"N": 4}, "electron's_potential_energy_at_the_clean_site_over_the_far_atoms'_eV": -0.09, "nearest_atoms": "4 N at 1.82–1.94 Å", "ang_off_its_site": 0.02, "host_atoms_that_moved_over_0.3_bonds": 0, "Lowdin_charge_e": 1.1, "moment_added_to_the_cell_muB": 0.0, "atoms": ["Al 0.00 0.00 0.00", "N -1.55 -0.90 -0.34", "N 0.01 1.79 -0.55", "N -0.10 0.09 1.88", "N 1.43 -0.80 -1.05", "Ga -1.47 -0.62 -2.16", "Ga 1.50 -0.91 2.18", "Ga 1.17 -2.67 -0.76", "Ga -2.95 0.04 0.62", "N 1.17 -2.61 1.19", "Ga 0.07 1.86 -2.49", "Ga 3.08 -0.04 -0.48", "Ga -1.48 2.73 0.34", "Ga 1.63 2.69 -0.11", "Ga 0.07 1.87 2.67", "N -0.10 0.08 -3.27", "N 3.02 0.02 1.47", "Ga -1.46 -0.61 3.00", "Ga 1.50 -0.91 -2.99"]}, "in_the_perfect_crystal": {"nearest_atoms": "4 N at 1.89–1.90 Å", "ang_off_its_site": 0.0, "host_atoms_that_moved_over_0.3_bonds": 0, "Lowdin_charge_e": 1.11, "moment_added_to_the_cell_muB": 0.0, "relaxation_volume_from_the_cell's_pressure_ang3": -2.0, "atoms": ["Al 0.00 0.00 0.00", "N 1.55 -0.90 -0.62", "N -1.55 -0.90 -0.62", "N 0.00 1.79 -0.62", "N 0.00 0.00 1.90", "Ga -1.59 -0.92 -2.58", "Ga 1.59 -0.92 -2.58", "Ga 0.00 1.83 -2.58", "Ga 1.58 -0.91 2.59", "Ga -1.58 -0.91 2.59", "Ga 0.00 1.83 2.59", "Ga -1.59 -2.75 0.00", "Ga -1.59 2.75 0.00", "Ga -3.17 0.00 0.00", "Ga 3.17 0.00 0.00", "Ga 1.59 -2.75 0.00", "Ga 1.59 2.75 0.00", "N 0.00 0.00 -3.23"]}}, "run_times": ["r²SCAN relaxation of the host alone in the dipole's cell, with a search for lower electronic states, in our DFT code (672 atoms): 1,044 s on 32 vCPUs (AMD EPYC).", "a search of a defect's sites and shapes, with the learned potential PET-MAD, 2 runs (672 atoms): 170 to 453 s each on 16 vCPUs (AMD EPYC).", "r²SCAN relaxation of the defect in the dipole's cell, with a search for lower electronic states, in our DFT code, 11 runs (672 atoms): 897 to 7,250 s each on 32 vCPUs (AMD EPYC, Intel Xeon).", "relaxations with a learned potential, and not DFT, 6 runs (672 atoms): 7 to 17 s each on one shared H100.", "HSE06 single point of the defect in the dipole's cell, with a search for lower electronic states, in our DFT code, 2 runs (672 atoms): 80 to 82 s each on one H200.", "HSE06 single point of the host alone in the dipole's cell, with a search for lower electronic states, in our DFT code (672 atoms): 86 s on one H100.", "r²SCAN relaxation of carriers that the clean core traps, in the dipole's cell, with a search for lower electronic states, in our DFT code, 10 runs (672 atoms): 954 to 6,471 s each on 32 vCPUs (AMD EPYC, Intel Xeon).", "r²SCAN relaxation of the host after the guest has left, in the dipole's cell, with a search for lower electronic states, in our DFT code (672 atoms): 1,127 s on 32 vCPUs (AMD EPYC).", "HSE06 single point of carriers that the clean core traps, in the dipole's cell, with a search for lower electronic states, in our DFT code, which lacked memory, which ended unfinished: 1,293 s on 60 vCPUs (Intel Xeon).", "HSE06 single point of carriers that the clean core traps, in the dipole's cell, with a search for lower electronic states, in our DFT code (672 atoms): 4,823 s on 32 vCPUs (Intel Xeon).", "dielectric-dependent r²SCAN hybrid single point of the defect in the dipole's cell, with a search for lower electronic states, in our DFT code (672 atoms): 104 s on one H200.", "dielectric-dependent r²SCAN hybrid single point of the host alone in the dipole's cell, with a search for lower electronic states, in our DFT code (672 atoms): 103 s on one H200.", "r²SCAN relaxation of the host alone in the perfect supercell, with a search for lower electronic states, in our DFT code (672 atoms): 531 s on 32 vCPUs (AMD EPYC).", "r²SCAN relaxation of the defect in the perfect supercell, with a search for lower electronic states, in our DFT code, 3 runs (672 atoms): 623 to 859 s each on 32 vCPUs (AMD EPYC).", "HSE06 single point of the defect in the perfect supercell, with a search for lower electronic states, in our DFT code (672 atoms): 79 s on one H200.", "HSE06 single point of the host alone in the perfect supercell, with a search for lower electronic states, in our DFT code (672 atoms): 81 s on one H100.", "dielectric-dependent r²SCAN hybrid single point of the defect in the perfect supercell, with a search for lower electronic states, in our DFT code (672 atoms): 106 s on one H200.", "dielectric-dependent r²SCAN hybrid single point of the host alone in the perfect supercell, with a search for lower electronic states, in our DFT code (672 atoms): 99 s on one H200."]}